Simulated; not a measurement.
{"formula": "KIF2", "space_group": "R-3m", "property": "effective masses", "method": {"name": "r²SCAN without spin–orbit coupling or phonons, as the bare bands' conductivity masses, averaged over each edge's carriers at 300 K", "program": "The DFT code and BoltzTraP2 26.3.1", "known_error": "In our tests against HSE06 with spin–orbit coupling, r²SCAN's mean masses were 8% off for the electrons of 12 semiconductors and 13% off for the holes of nine, which were mostly too light."}, "notes": ["A carrier's mass is the harmonic mean over directions.", "The distance to the next band is the least at one k-point, among the states within 0.1 eV of the edge.", "Spin–orbit coupling on its heavy atoms can change the masses markedly.", "Spin–orbit coupling splits a degenerate valence top, and can make the holes' density-of-states mass lighter.", "Coordinates of k are in the reciprocal axes of the conventional cell.", "The remaining notes are on the crystal's structure and ground state.", "The gap of a halide in r²SCAN is typically 25 to 35% too narrow, by our tests.", "With spin–orbit coupling a gap in r²SCAN is usually too narrow, so it needn't be nearer the real one than the gap without."], "structure": {"cell": {"a": 4.422, "c": 18.286}, "sites": [["K", "3a", 0, 0, 0], ["I", "3b", 0, 0, 0.5], ["F", "6c", 0, 0, 0.3844]], "relaxed_in": "r²SCAN", "starting_structure": "a calculated one from the Open Quantum Materials Database"}, "values": {"electron_mass_mₑ": 0.88, "electron_masses_by_direction_mₑ": {"in the ab plane": 1.2, "along c": 0.56}, "electron_density_of_states_mass_mₑ": 0.92, "effective_density_of_conduction_states_at_300_K_per_cm3": 2.2e+19, "conduction_bottom_at": "zone-boundary point k = (0, 0, 1.5)", "distance_to_the_next_conduction_band_eV": 3.42, "hole_mass_mₑ": 2.5, "hole_masses_by_direction_mₑ": {"in the ab plane": 1.7, "along c": 18}, "hole_density_of_states_mass_mₑ": 5.0, "effective_density_of_valence_states_at_300_K_per_cm3": 2.8e+20, "valence_top_at": "Γ", "distance_to_the_next_valence_band_eV": 0.0}, "ground_state": {"method": "r²SCAN", "program": "dft", "energy_above_hull_meV_per_atom": 24, "magnetic_order": "none"}, "notes_on_the_results": {"notes": ["Two bands meet at the valence top, to within 5 meV."]}, "run_times": {"this_property": ["r²SCAN single point with band energies, 5 runs (4 atoms, 108 k-points): from 8 s (bands at 283 k-points) to 18 s (bands at 320 k-points) on 4 vCPUs (Intel Xeon), summing to 57 s.", "BoltzTraP2, band interpolation and Boltzmann transport (4 atoms, 3 bands, 500 irreducible k-points): 5 s on 4 vCPUs (AMD EPYC).", "Together these used 4.1 vCPU-minutes."]}}